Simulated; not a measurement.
{"formula": "Gd2Ni2O5", "space_group": "P4/mmm", "property": "magnetic ground state among collinear orders", "method": {"name": "r²SCAN+U (U = 2.4 eV on Ni)", "program": "dft", "known_error": "On oxides and halides with a U in our tests, it told rightly whether a magnet has a net moment or is an antiferromagnet in 158 of 184, missed measured ordered moments by 0.3 μB on average, and gave an order to 10 of 11 that really have none. Its competing phases and elements may have used one too. Put on one zero, their energies agreed within 0.13 meV per atom in nine of ten, but about one magnetic run in fifty ended in another state."}, "notes": ["The moments are spins alone, and a site's is that within a sphere whose radius is about 0.4 of its atom's shortest bond.", "A label such as Gd1 counts that element's sites, in the structure's order.", "In our tests on oxides, the gap in r²SCAN with a U missed measured ones by 0.5 eV on average, and was about as often too wide as too narrow."], "caution": "Some of these results are doubtful; see the notes after them.", "structure": {"cell": {"a": 3.879, "c": 6.903}, "sites": [["Gd", "1a", 0, 0, 0], ["Gd", "1b", 0, 0, 0.5], ["Ni", "2h", 0.5, 0.5, 0.2757], ["O", "1c", 0.5, 0.5, 0], ["O", "4i", 0, 0.5, 0.2858]], "relaxed_in": "r²SCAN+U (U = 2.4 eV on Ni)", "starting_structure": "a calculated one from the Open Quantum Materials Database"}, "values": {"magnetic_order": "antiferromagnetic", "kind_of_order_is_decided_in_this_method": true, "net_moment_μB_per_formula_unit": 0.0, "site_moments_μB": {"Gd1": [6.96, -6.96], "Gd2": [6.89, -6.89], "Ni": [1.47, -1.47]}, "list_of_orders": [{"order": "the ground state's order (spins opposed in all of the Ni–Ni pairs at 3.15 Å, all at 3.86 Å and none of the Gd1–Gd2 pairs at 3.50 Å)", "energy_meV_per_magnetic_atom": -85}, {"order": "spins opposed in all of the Ni–Ni pairs at 3.15 Å, all at 3.86 Å and all of the Gd1–Gd2 pairs at 3.50 Å", "energy_meV_per_magnetic_atom": -85}, {"order": "spins opposed in none of the Ni–Ni pairs at 3.15 Å, all at 3.86 Å and half of the Gd1–Gd2 pairs at 3.50 Å", "energy_meV_per_magnetic_atom": -71}, {"order": "Gd opposed to Ni", "energy_meV_per_magnetic_atom": -14.7}, {"order": "parallel spins", "energy_meV_per_magnetic_atom": 0}]}, "ground_state": {"method": "r²SCAN+U", "program": "dft", "energy_above_hull_meV_per_atom": 276}, "notes_on_the_results": {"notes": ["By their coarse meshes of k-points, the list's energies can be several meV off.", "Ni spins are opposed in all of the Ni–Ni pairs at 3.10 Å and in all at 3.81 Å. Gd spins are parallel out to 3.45 Å, and opposed in all of the Gd1–Gd1 pairs at 3.88 Å and in all of the Gd2–Gd2 pairs at 3.88 Å. The pairs of Ni spins that O bridges at over 140° are Ni–O–Ni at 3.81 Å (180°) and 3.88 Å (176°), all opposed.", "This is the lowest state found from 20 collinear starts. The list's distances and energies, per Gd or Ni atom, are from rougher runs with fewer k-points, on the structure relaxed from parallel spins. With the two compared states relaxed and with the full k-points, this state lies 92 meV per Gd or Ni atom below parallel spins. The list leaves out further states, from −70 up. In the list, the states at −14.7 and 0 are metals."]}}